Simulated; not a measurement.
{"formula": "Ba5YS6", "space_group": "C2/m", "property": "relaxed structure and formation energy", "method": {"name": "r²SCAN+rVV10", "program": "dft"}, "notes": ["A learned potential took the relaxation's first steps, and DFT finished it. No distortion of lower symmetry was looked for, except any that an order of spins or orbitals brings, so the crystal may be unstable against one.", "The hull is built from a list of measured and predicted phases of these elements, in the same method. Most of those were relaxed by a learned potential and then loosely by DFT, which in a few left the potential's cell as it was.", "In our tests the cohesive energies of 22 transition metals missed by 0.4 eV per atom on average, and a compound carries its elements' errors in proportion.", "The states at the Fermi level are averaged over about 0.1 eV.", "A label such as Ba1 counts that element's sites, in the structure's order.", "The formation energy is relative to bcc Ba, hcp Y (ferromagnetic in r²SCAN+rVV10, unlike the real metal; the moments lower that metal by about 40 meV per Y atom) and orthorhombic S₈.", "Our list of phases has no other structure of this formula, so none was compared."], "values": {"formation_energy_eV_per_atom": -2.398, "energy_above_hull_meV_per_atom": 27, "cohesive_energy_eV_per_atom": 5.23, "band_gap_eV": 0.0, "states_at_fermi_level_per_eV_per_atom": 0.22, "unenhanced_sommerfeld_coefficient_mJ_per_K2_per_mol_of_atoms": 0.51, "density_g_per_cm3": 4.46, "volume_Å3_per_atom": 30.01, "magnetic_order": "none", "dimensions_of_bonding": 3, "is_polar": false, "nearest_neighbours_Å": {"Y–S": 2.85, "Ba–S": 3.11}, "neighbours": {"Ba1": "6 S (4 at 3.11 and 2 at 3.37 Å) [BaS₆ octahedron, angles 80 to 100°]", "Ba2": "6 S (2 at 3.11, 2 at 3.13 and 2 at 3.32 Å) [BaS₆ octahedron, angles 80 to 95°]", "Ba3": "6 S (2 at 3.13 and 4 at 3.14 Å) [BaS₆ octahedron, angles 80 to 95°]", "Y": "6 S (4 at 2.85 and 2 at 2.86 Å) [YS₆ octahedron]", "S1": "1 Y at 2.86 Å and 5 Ba (2 at 3.13, 2 at 3.14 and 1 at 3.37 Å)", "S2": "1 Y at 2.85 Å and 5 Ba at 3.11 to 3.32 Å"}, "lowest_mixture_of_other_formulas": [{"formula": "BaS", "space_group": "Fm-3m", "share_of_atoms": 0.833, "formation_energy_eV_per_atom": -2.448, "structure_is_from": "the Materials Project"}, {"formula": "YS", "space_group": "Fm-3m", "share_of_atoms": 0.167, "formation_energy_eV_per_atom": -2.308, "structure_is_from": "the Materials Project"}], "energy_above_that_mixture_meV_per_atom": 27}, "structure": {"cell": {"a": 7.634, "b": 13.182, "c": 7.597, "beta": 109.59}, "sites": [["Ba", "2a", 0, 0, 0], ["Ba", "4g", 0, 0.329, 0], ["Ba", "4h", 0, 0.1658, 0.5], ["Y", "2d", 0, 0.5, 0.5], ["S", "4i", 0.2753, 0, 0.7343], ["S", "8j", 0.2291, 0.3478, 0.7309]], "relaxed_in": "r²SCAN+rVV10", "before_relaxation": {"source": "a calculated one from the Alexandria database", "space_group": "C2/m", "cell": {"a": 7.701, "b": 13.317, "c": 7.675, "beta": 109.6}, "sites": [["Ba", "2a", 0, 0, 0], ["Ba", "4g", 0, 0.3302, 0], ["Ba", "4h", 0, 0.166, 0.5], ["Y", "2d", 0, 0.5, 0.5], ["S", "4i", 0.2754, 0, 0.7331], ["S", "8j", 0.2288, 0.348, 0.7307]]}}, "notes_on_the_results": {"notes": ["Through their 6 S, Ba1 and Ba2 each share edges with 10 Ba and 2 Y, and corners with 4 Ba (Ba–S–Ba 170°) and 2 Y. Through its 6 S, Ba3 shares edges with 9 Ba and 3 Y, and corners with 6 Ba (Ba–S–Ba 170°). Through its 6 S, Y shares edges with 12 Ba, and corners with 6 Ba.", "The relaxed crystal is itself among the listed phases, one from Alexandria.", "No lower state came from starting with parallel spins.", "Its Fermi level lies about 0.6 eV above a gap of about 2.3 eV, with 1 electron between them for every 12 atoms."], "on_the_method": {"known_error": "On compounds with a large volume per atom in our tests, it missed measured formation enthalpies by 0.06 eV per atom and volumes by 1.7% on average. Its competing phases and elements may have used any of our builds. Put on one zero, their energies agreed within 0.13 meV per atom in nine of ten, but about one magnetic run in fifty ended in another state."}}, "run_times": {"relaxation_and_ground_state": ["The learned potential PET-MAD, first guess at the structure, which DFT may not use (12 atoms): 15 s on 4 vCPUs (AMD EPYC).", "r²SCAN+rVV10 single point (12 atoms, 3×3×3 k-mesh, spin-polarised): 16 s on 4 vCPUs (AMD EPYC).", "r²SCAN+rVV10 single point, 4 runs (12 atoms): from 7 s (96 k-points, light settings) to 12 s (294 k-points) on 16 vCPUs (AMD EPYC), summing to 39 s.", "r²SCAN+rVV10 relaxation (12 atoms, 5×5×5 k-mesh, 5 steps): 13 s on 16 vCPUs (AMD EPYC).", "r²SCAN+rVV10 single point with band energies (12 atoms, 135 k-points, bands at 185 k-points): 14 s on 16 vCPUs (AMD EPYC).", "Together these used 20 vCPU-minutes."]}}